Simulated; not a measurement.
{"formula": "KTlCu2F6", "space_group": "I422", "property": "Bader charges", "method": {"name": "r²SCAN+U (U = 3 eV on Cu), with Bader's analysis of the density", "program": "our DFT code", "known_error": "In our tests on over 100 crystals, our DFT code's and VASP's mean charges of an element differed by 0.01 e in the median, and by about 0.3 e at most, in perchlorates, where our DFT code's match a calculation with all the electrons."}, "notes": ["A Bader charge is not an oxidation state: in a salt it's usually smaller, and in an alloy it also counts how the atoms share the space.", "Our own script averages the atoms' charges, and gives any maximum of the density on a bond between two like atoms of a non-metal or metalloid to those atoms.", "The values leave out spin–orbit coupling.", "The remaining notes are on the crystal's structure and ground state.", "In our tests on five chlorides and bromides, the gap in r²SCAN with a U was up to 1.5 eV too narrow. We have tested no fluoride, whose gap may be several eV too narrow.", "r²SCAN+U can choose the wrong magnetic order, or give one to a crystal that really has none.", "Where Cu is beyond divalent, the gap and the moments can be false: r²SCAN with a U gave both to LaCuO₃, whose films are paramagnetic metals (Wang et al., arXiv:2504.07369, 2025).", "With a U, an order of the d orbitals can distort a crystal far more than it really does."], "values": {"mean_charges_e": {"K": 0.9, "Tl": 0.89, "Cu": 1.43, "F": -0.77}, "mean_basin_volumes_Å3": {"K": 18.2, "Tl": 24.2, "Cu": 8.9, "F": 13.0}}, "structure": {"cell": {"a": 5.928, "c": 7.879}, "sites": [["K", "2a", 0, 0, 0], ["Tl", "2b", 0, 0, 0.5], ["Cu", "4d", 0, 0.5, 0.25], ["F", "4c", 0, 0.5, 0], ["F", "8j", 0.275, 0.775, 0.25]], "relaxed_in": "r²SCAN+U (U = 3 eV on Cu)", "starting_structure": "a calculated one, made by putting other elements into a structure from the Materials Project or the Crystallography Open Database and relaxing it with the learned potential PET-OMat"}, "ground_state": {"method": "r²SCAN+U", "program": "our DFT code", "energy_above_hull_meV_per_atom": 2, "magnetic_order": "antiferromagnetic"}, "notes_on_the_results": {"notes": ["The remaining notes are on the crystal's structure and ground state.", "The crystal's relaxation began in space group Fm-3m with 10 atoms in the primitive cell, and didn't keep that symmetry."]}, "run_times": {"this_property": ["Our DFT code, r²SCAN+U single point with Bader charges (20 atoms, 150 k-points, spin-polarised): 45 s on 16 vCPUs (Intel Xeon)."]}}